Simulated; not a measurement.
{"formula": "Ag4AuO4", "space_group": "I4/m", "property": "electric field gradients and quadrupole couplings", "method": {"name": "r²SCAN", "program": "dft", "known_error": "These runs use's own PAW data, which differ from the ground state's."}, "notes": ["The gradients are for atoms at rest. Vzz is the tensor's principal value of largest size. A coupling is the size of eQVzz/h, for the isotope's tabulated quadrupole moment Q (Stone, IAEA, INDC(NDS)-0833, 2021).", "Spin–orbit coupling is left out, which can move the gradients at and beside Au. In our tests it moved some heavy elements' by next to nothing, and Bi's in Bi₂Se₃ by over half."], "caution": "Some of these results are doubtful; see the notes after them.", "values": {"sites": {"Ag": {"Vzz_1e21_V_per_m2": -6.41, "asymmetry": 0.77}, "Au": {"Vzz_1e21_V_per_m2": 14.9, "asymmetry": 0.0, "Vzz_axis": "along c", "isotope": "197Au", "quadrupole_coupling_size_MHz": 198, "highest_NQR_line_MHz": 98.8}, "O": {"Vzz_1e21_V_per_m2": -9.88, "asymmetry": 0.73, "isotope": "17O", "quadrupole_coupling_size_MHz": 6.11, "highest_NQR_line_MHz": 1.69}}}, "structure": {"cell": {"a": 7.434, "c": 4.446}, "sites": [["Ag", "8h", 0.2255, 0.4208, 0], ["Au", "2a", 0, 0, 0], ["O", "8h", 0.0675, 0.7368, 0]], "relaxed_in": "r²SCAN", "starting_structure": "a calculated one from the Alexandria database"}, "ground_state": {"method": "r²SCAN", "program": "dft", "energy_above_hull_meV_per_atom": 53, "magnetic_order": "none"}, "notes_on_the_results": {"notes": ["By Löwdin's projections in the DFT code, Au's d orbitals hold 9.01 electrons, and dxy + dx²−y² − (dxz + dyz)/2 − dz² is −0.56, with z along the axis of Vzz. These counts move charge from anions to cations, so they compare only between sites with like neighbours, and to about 0.03 electron. A positive imbalance makes Vzz more positive, but uneven p orbitals, which aren't counted, often outweigh it.", "The gradient at Au is less sure than the known error says. Those of linear gold(I) were 11 to 38% too small, and those of square-planar gold(III) up to 1.9 mm/s off, most of all where the measured one is near zero.", "At Ag and O, a coarser mesh of k-points may change the gradient by up to a quarter, or by 0.04 × 10²¹ V/m² where it is small."]}, "run_times": {"this_property": ["r²SCAN single point with electric field gradients (9 atoms, 4,000 k-points): 96 s on 4 vCPUs (Intel Xeon).", "r²SCAN single point with electric field gradients on a coarser k-mesh as a check (9 atoms, 1,440 k-points): 38 s on 4 vCPUs (Intel Xeon).", "r²SCAN single point (9 atoms, 768 k-points): 20 s on 4 vCPUs (AMD EPYC).", "Together these used 10 vCPU-minutes."]}}